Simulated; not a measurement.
{"formula": "Ba2Bi", "space_group": "Pnma", "property": "plasma frequency and Fermi velocity", "method": {"name": "r²SCAN+rVV10", "program": "The DFT code and BoltzTraP2 26.3.1", "known_error": "In our tests on 28 metals, its plasma frequencies missed the measured ones by 13% in the median and were mostly too high, most of all in the magnets Fe and FeSn, at 1.7 and 2.6 times the measured."}, "notes": ["BoltzTraP2 interpolated the bands from 196 irreducible k-points. The sums over the Fermi surface are at 300 K, without spin–orbit coupling. The plasma frequency is Drude's, unscreened. All electrons are taken to have one mean free path λ, which isn't calculated. Correlations that make electrons heavier are left out.", "These are the figures of the magnetic order that is given, and can change much with that order."], "caution": "Some of these results are doubtful; see the notes after them.", "values": {"plasma_frequency_eV": 0.46, "rms_fermi_velocity_1e5_m_per_s": 2.19, "resistivity_times_mean_free_path_1e-16_ohm_m2": 553, "lowest_plasma_frequency_eV": 0.41, "highest_plasma_frequency_eV": 0.5, "resistivity_times_mean_free_path_along_best_axis_1e-16_ohm_m2": 476, "resistivity_times_mean_free_path_along_worst_axis_1e-16_ohm_m2": 687, "spin_polarisation_of_current_percent": -21}, "structure": {"cell": {"a": 8.431, "b": 5.383, "c": 11.45}, "sites": [["Ba", "4c", 0.0607, 0.25, 0.1822], ["Ba", "4c", 0.1413, 0.25, 0.5609], ["Bi", "4c", 0.2177, 0.25, 0.8715]], "relaxed_in": "r²SCAN+rVV10", "starting_structure": "a calculated one from the Open Quantum Materials Database"}, "ground_state": {"method": "r²SCAN+rVV10", "program": "dft", "energy_above_hull_meV_per_atom": 26, "magnetic_order": "ferromagnetic", "kind_of_order_is_decided_in_this_method": false}, "notes_on_the_results": {"notes": ["The plasma frequency is 0.50 eV along b, 0.46 along a and 0.41 along c, with a root mean square of 0.46.", "The resistivity times λ is 476 × 10⁻¹⁶ Ω m² along b, 535 along a and 687 along c, with a harmonic mean of 553.", "The mean plasma frequency is 0.29 eV for the majority spin and 0.36 eV for the minority spin, which add in squares. In these sums the two spins have 0.05 and 0.02 states per eV and atom, with root-mean-square velocities of 1.65 and 3.10 × 10⁵ m/s. With one relaxation time, the current's spin polarisation is 21%, in favour of the minority spin.", "In this method it has few carriers, whose number rests on a slight overlap of the bands, so these figures are only rough.", "The remaining notes are on the crystal's structure and ground state.", "Another structure of this formula, one from the Materials Project in space group I4/mmm, lies 5 meV per atom below the crystal.", "The magnetic order is undecided, since the lowest states are too close to rank with confidence. DFT often gives a metal weak moments that the real one lacks, so this one's may not be real.", "The ground state's bands, in r²SCAN+rVV10, touch or overlap only slightly, and that functional can close a real gap."]}, "run_times": {"this_property": ["r²SCAN+rVV10 single point with band energies, 5 runs (12 atoms, 180 k-points, spin-polarised): from 34 s (bands at 36 k-points) to 2.0 min (bands at 320 k-points) on 16 vCPUs (Intel Xeon), summing to 6.6 min.", "BoltzTraP2, band interpolation and Boltzmann transport, 3 runs (12 atoms): from 2 s (11 bands, 36 irreducible k-points) to 3 s (12 bands, 196 irreducible k-points) on 4 vCPUs (AMD EPYC), summing to 8 s.", "Together these used 1.8 vCPU-hours."]}}